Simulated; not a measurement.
{"formula": "AsSeI", "space_group": "P2_1/c", "property": "spin–orbit splittings at the band edges", "method": {"name": "r²SCAN with spin–orbit coupling", "program": "dft", "known_error": "In our tests on 11 semiconductors with no atom heavier than tellurium, r²SCAN's split-off energies were typically 5% under the measured ones (in Carrier and Wei, arXiv:cond-mat/0403409), while its gaps are usually too narrow, and its spin splittings have had only one test against measurement (Sakano et al., arXiv:1205.3005)."}, "notes": ["The bands, and so the gap, were made self-consistent with spin–orbit coupling, with no atom moved.", "The crystal has an inversion, which with time reversal keeps every level twofold, so no band's spins are split.", "Coordinates of k are in the reciprocal axes of the conventional cell.", "The remaining notes are on the crystal's structure and ground state.", "The gap in r²SCAN+rVV10 is typically 20 to 30% too narrow, by our tests."], "structure": {"cell": {"a": 8.898, "b": 4.096, "c": 12.991, "beta": 130.44}, "sites": [["As", "4e", 0.2206, 0.1267, 0.3615], ["Se", "4e", 0.0882, 0.5453, 0.1852], ["I", "4e", 0.3588, -0.003, 0.0809]], "relaxed_in": "r²SCAN+rVV10", "starting_structure": "a measured one from the Crystallography Open Database"}, "values": {"r²SCAN_gap_without_the_coupling_eV": 1.6, "r²SCAN_gap_with_the_coupling_eV": 1.55, "valence_top_at": "Γ", "conduction_bottom_at": "near k = (0.5, 0, −0.08)", "valence_spin_splitting_meV": 0, "valence_spin_splitting_coefficient_α_eV_Å": 0, "conduction_spin_splitting_meV": 0, "conduction_spin_splitting_coefficient_α_eV_Å": 0}, "ground_state": {"method": "r²SCAN+rVV10", "program": "dft", "energy_above_hull_meV_per_atom": 0, "magnetic_order": "none"}, "notes_on_the_results": {"notes": ["Without the coupling, neither edge is a threefold level that lies clear of the other bands, so no split-off energy is given."]}, "run_times": {"this_property": ["r²SCAN single point, 2 runs (12 atoms): 14 s (30 k-points) and 23 s (108 k-points) on 4 vCPUs (AMD EPYC).", "r²SCAN single point with band energies (12 atoms, 30 k-points, bands at 85 k-points): 13 s on 16 vCPUs (AMD EPYC).", "r²SCAN single point with band energies (12 atoms, 30 k-points, bands at 22 k-points): 17 s on 4 vCPUs (AMD EPYC).", "r²SCAN+SOC single point with band energies (12 atoms, 30 k-points, with a search for the band edges over many further k-points): 28 s on 16 vCPUs (AMD EPYC).", "Together these used 15 vCPU-minutes."]}}